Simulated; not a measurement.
{"formula": "CoNi2AuN", "space_group": "P4/mmm", "property": "plasma frequency and Fermi velocity", "method": {"name": "r²SCAN", "program": "The DFT code and BoltzTraP2 26.3.1", "known_error": "In our tests on 28 metals, its plasma frequencies missed the measured ones by 13% in the median and were mostly too high, most of all in the magnets Fe and FeSn, at 1.7 and 2.6 times the measured."}, "notes": ["BoltzTraP2 interpolated the bands from 810 irreducible k-points. The sums over the Fermi surface are at 300 K, without spin–orbit coupling. The plasma frequency is Drude's, unscreened. All electrons are taken to have one mean free path λ, which isn't calculated. Correlations that make electrons heavier are left out.", "These are the figures of the magnetic order that is given, and can change much with that order.", "The remaining notes are on the crystal's structure and ground state.", "r²SCAN can give a metal moments that are too large, or that the real one lacks, and can choose the wrong order."], "structure": {"cell": {"a": 3.853, "c": 3.751}, "sites": [["Co", "1a", 0, 0, 0], ["Ni", "2e", 0, 0.5, 0.5], ["Au", "1c", 0.5, 0.5, 0], ["N", "1b", 0, 0, 0.5]], "relaxed_in": "r²SCAN", "starting_structure": "a calculated one from the Alexandria database"}, "values": {"plasma_frequency_eV": 3.53, "rms_fermi_velocity_1e5_m_per_s": 3.31, "resistivity_times_mean_free_path_1e-16_ohm_m2": 14.6, "lowest_plasma_frequency_eV": 3.13, "highest_plasma_frequency_eV": 3.71, "resistivity_times_mean_free_path_along_best_axis_1e-16_ohm_m2": 13.9, "resistivity_times_mean_free_path_along_worst_axis_1e-16_ohm_m2": 16.3, "spin_polarisation_of_current_percent": 10}, "ground_state": {"method": "r²SCAN", "program": "dft", "energy_above_hull_meV_per_atom": 10, "magnetic_order": "ferromagnetic"}, "notes_on_the_results": {"notes": ["The plasma frequency is 3.71 eV in the ab plane and 3.13 along c, with a root mean square of 3.53.", "The resistivity times λ is 13.9 × 10⁻¹⁶ Ω m² in the ab plane and 16.3 along c, with a harmonic mean of 14.6.", "The mean plasma frequency is 2.62 eV for the majority spin and 2.37 eV for the minority spin, which add in squares. In these sums the two spins have 0.13 and 0.35 states per eV and atom, with root-mean-square velocities of 4.73 and 2.60 × 10⁵ m/s. With one relaxation time, the current's spin polarisation is 10%, in favour of the majority spin."]}, "run_times": {"this_property": ["r²SCAN single point with band energies (5 atoms, 1,792 k-points, bands at 135 k-points, spin-polarised): 28 s on 4 vCPUs (AMD EPYC).", "r²SCAN single point with band energies, 4 runs (5 atoms, 1,792 k-points, spin-polarised): from 11 s (bands at 322 k-points) to 15 s (bands at 810 k-points) on 16 vCPUs (AMD EPYC), summing to 52 s.", "BoltzTraP2, band interpolation and Boltzmann transport, 3 runs (5 atoms, 9 bands): from 7 s (135 irreducible k-points) to 12 s (810 irreducible k-points) on 4 vCPUs (Intel Xeon), summing to 27 s.", "Together these used 18 vCPU-minutes."]}}